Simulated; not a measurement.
{"formula": "Ba2YCu3O6", "space_group": "P4/mmm", "property": "lattice thermal conductivity", "of": {"temperature_K": 600}, "method": {"name": "the phonons' Boltzmann equation with three-phonon, four-phonon and isotope scattering but none by spins, and wave-like tunnelling between branches, on forces from r²SCAN", "program": "The DFT code, phono3py 4.13 and FourPhonon 1.3, with our own scripts for the force constants", "known_error": "In our test of r²SCAN near 300 K on 7 crystals with such strongly damped phonons, it was typically a factor of 1.4 from the measured value, and mostly too low. None of those was a metal or a magnet, or held hydrogen."}, "notes": ["The crystal is taken as perfectly ordered, and any mixing of its elements on one kind of site, as in a solid solution, would usually lower the conductivity, and greatly if their masses differ widely.", "The conductivity is a mean over directions, for the perfect lattice as it is at 0 K, whether or not that survives to this temperature.", "The force constants were fitted to the forces in 40 randomly displaced supercells, without the long-range forces of Born charges, for which the crystal's gap in r²SCAN is too narrow.", "The forces are those of the antiferromagnetic state that was calculated, at 0 K. Heat that the spins carry is left out, and so is their scattering of phonons. That scattering would lower the lattice's part, above all where the spins are disordered. In our test at 300 K, MnF₂, MnO and MnTe, and NiO and Fe₂O₃ with a U, came out at 0.7 to 1.4 times their measured conductivities, but Cr₂O₃ at 3.4 times.", "The strongest bonds set the cubic forces' share, which says little of a loosely held atom.", "The carriers' medians are weighted by the heat that each mode carries, and that of the free path needn't be the product of the other two. These medians follow whichever modes still carry the heat, so more scattering can raise them.", "The carriers' speed along a direction is only its part that way, and the figures that name no direction are of the mean.", "Branches are counted from the lowest at each wavevector.", "The phonons' mesh has 845 wavevectors, and a listed mode's share of the heat is that of all its equivalent wavevectors together. The modes nearest Γ also stand for the longer waves that the mesh misses, so their shares, and those of the lowest frequencies, depend on the mesh. The four-phonon rates are sampled at random, so the lifetime and share of a mode that is scattered mostly that way can be far off.", "Tunnelling between branches is in the conductivity, and is left out of the shares of the heat and of the medians.", "The grains' walls are taken to scatter every phonon. The values by axis within one grain have the bulk crystal's tunnelling.", "An element's sites are numbered in the order in which the structure lists them.", "The heat capacity and the diffusivity too are the vibrations' alone.", "Wavevectors q are in the reciprocal axes of the conventional cell.", "The remaining notes are on the crystal's structure and ground state.", "r²SCAN can choose the wrong magnetic order, or give one to a crystal that really has none."], "caution": "Some of these results are doubtful; see the notes after them.", "values": {"conductivity_W_per_m_K": 2.1, "conductivity_by_axis_W_per_m_K": {"a": 2.6, "b": 2.6, "c": 0.97}, "isotopically_pure_conductivity_W_per_m_K": 2.1, "conductivity_in_100_nm_grains_W_per_m_K": 1.8, "conductivity_by_axis_within_one_100_nm_grain_W_per_m_K": {"a": 2.4, "b": 2.4, "c": 0.81}, "frequency_below_which_heat_is_carried_in_100_nm_grains_cm-1": {"50%": 91, "90%": 344}, "percent_of_heat_by_the_lowest_three_branches_in_100_nm_grains": 38, "lattice_thermal_diffusivity_mm2_per_s": 0.77, "isochoric_heat_capacity_MJ_per_m3_K": 2.7, "heat_carriers": {"median_free_path_nm": 3.6, "median_speed_km_per_s": 2.3, "median_lifetime_ps": 2.1, "percent_of_heat_capacity_that_carries_half_the_heat": 2.9}, "heat_carriers_along_the_best_direction": {"median_speed_km_per_s": 2.0, "median_lifetime_ps": 1.9, "percent_of_heat_capacity_that_carries_half_the_heat": 2.2}, "heat_carriers_along_the_worst_direction": {"median_speed_km_per_s": 1.8, "median_lifetime_ps": 9.7, "percent_of_heat_capacity_that_carries_half_the_heat": 0.14}, "frequency_below_which_heat_is_carried_cm-1": {"50%": 76, "90%": 311}, "percent_of_heat_by_frequency_cm-1": {"0 to 50": 38, "50 to 100": 21, "100 to 150": 11, "150 to 200": 8, "200 to 250": 8, "250 to 300": 4, "300 to 350": 2, "350 to 400": 1, "400 to 450": 0, "450 to 500": 2, "over 500": 5}, "percent_of_heat_by_branch": {"1": 15, "2": 18, "3": 12, "4": 5, "5": 6, "6": 4, "7 to 36": 40}, "modes_that_carry_the_most_heat": [{"branch": 3, "at": "q = (1/13, 0, 1/5)", "equivalent_wavevectors": 8, "frequency_cm-1": 43, "speed_km_per_s": 5.1, "lifetime_ps": 7.8, "percent_of_heat": 4.2}, {"branch": 3, "at": "q = (1/13, 0, 0)", "equivalent_wavevectors": 4, "frequency_cm-1": 40, "speed_km_per_s": 5.4, "lifetime_ps": 10, "percent_of_heat": 3.9}, {"branch": 2, "at": "q = (1/13, 0, 1/5)", "equivalent_wavevectors": 8, "frequency_cm-1": 27, "speed_km_per_s": 3.2, "lifetime_ps": 16, "percent_of_heat": 3.4}, {"branch": 2, "at": "q = (1/13, 0, 0)", "equivalent_wavevectors": 4, "frequency_cm-1": 24, "speed_km_per_s": 3.4, "lifetime_ps": 20, "percent_of_heat": 3.1}, {"branch": 1, "at": "q = (1/13, 0, 1/5)", "equivalent_wavevectors": 8, "frequency_cm-1": 22, "speed_km_per_s": 2.2, "lifetime_ps": 21, "percent_of_heat": 2.1}, {"branch": 1, "at": "q = (1/13, 0, 0)", "equivalent_wavevectors": 4, "frequency_cm-1": 15, "speed_km_per_s": 2.3, "lifetime_ps": 26, "percent_of_heat": 1.8}, {"branch": 2, "at": "q = (1/13, 1/13, 1/5)", "equivalent_wavevectors": 8, "frequency_cm-1": 32, "speed_km_per_s": 3.0, "lifetime_ps": 9.6, "percent_of_heat": 1.6}, {"branch": 4, "at": "q = (1/13, 0, 2/5)", "equivalent_wavevectors": 8, "frequency_cm-1": 45, "speed_km_per_s": 3.7, "lifetime_ps": 7.3, "percent_of_heat": 1.4}], "heat_capacity_weighted_anharmonic_linewidth_percent_of_frequency": 7.4, "cubic_forces_at_classical_thermal_displacements_percent_of_harmonic": 28, "four_phonon_percent_of_heat_carrying_phonons_scattering": 18, "tunnelling_percent_of_conductivity": 19}, "structure": {"cell": {"a": 3.846, "c": 11.898}, "sites": [["Ba", "2g", 0, 0, 0.3061], ["Y", "1a", 0, 0, 0], ["Cu", "1d", 0.5, 0.5, 0.5], ["Cu", "2h", 0.5, 0.5, 0.1352], ["O", "2h", 0.5, 0.5, 0.3489], ["O", "4i", 0, 0.5, 0.1205]], "relaxed_in": "r²SCAN", "starting_structure": "a calculated one from the Materials Project"}, "ground_state": {"method": "r²SCAN", "program": "dft", "energy_above_hull_meV_per_atom": 0, "magnetic_order": "antiferromagnetic"}, "notes_on_the_results": {"notes": ["The conductivity would be 21% higher without four-phonon scattering, and unchanged in the relaxation-time approximation.", "Our own correction for the longest sound waves, which phono3py's mesh samples poorly, gives 8% of the conductivity.", "Tunnelling isn't calculated again for the mean values without four-phonon scattering, with one isotope of each element and in grains, but is held at 0.39 W/(m K).", "By the fitted force constants, the lowest optical mode at Γ is 52 cm⁻¹, moving the atoms mostly perpendicular to c, with 84% of its kinetic energy on Ba and 10% on O; and the lowest mode of the waves that double the cell, at Z, is 24 cm⁻¹, moving the atoms mostly perpendicular to c, with 40% of its kinetic energy on Ba, 24% on Cu (24% on Cu2), 18% on Y and 17% on O (12% on O2). Under 40 cm⁻¹ the fit can be off by tens of cm⁻¹, and can hide a weak instability.", "At 600 K its phonons are strongly damped. Heat then also shifts their frequencies, which is left out, and can change the value by a third or more.", "A separate calculation of its harmonic spectrum, by frozen waves, found no imaginary mode at its own wavevectors.", "The remaining notes are on the crystal's structure and ground state.", "One compound that might be among its lowest competing phases, Ba₁₄Y₇Cu₂₀O₄₂ (from the Materials Project, space group P1, with 83 atoms in its primitive cell), went uncalculated, so the energy above the hull may be too low.", "Without a U, the gap in r²SCAN of a compound with moments on an open d shell can be several times too narrow."]}, "run_times": {"this_property": ["Drawing of randomly displaced supercells: 2 s on 4 vCPUs (AMD EPYC).", "r²SCAN single point, 44 runs (spin-polarised): from 60 s (72 atoms, 16 k-points) to 11 min (120 atoms, 3×3×3 k-mesh) on 16 vCPUs, summing to 2.5 h.", "phono3py and FourPhonon, phonon Boltzmann transport with three-phonon scattering and randomly sampled four-phonon processes, after a fit of force constants to given forces (12 atoms, 845 three-phonon q-points): 3.3 min on 16 vCPUs (AMD EPYC).", "Together these used 42 vCPU-hours."]}}